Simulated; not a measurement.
{"formula": "KLuW2O8", "space_group": "C2/c", "property": "the elastic constants, and the bulk, shear and Young's moduli, in HSE06+D3", "method": {"name": "small strains in HSE06, starting from the crystal as relaxed in HSE06+D3", "program": "dft", "run_in": "HSE06+D3", "as_run": ["The DFT code strained the relaxed crystal in HSE06+D3. Its stresses are corrected for a coarse k-mesh by runs of r²SCAN+rVV10."], "in_general": "The crystal is relaxed in HSE06, with D3 dispersion if its ground state is in HSE06+D3 or has layers, chains or molecules, and strained slightly along each independent direction, in its magnetic order. Each cell's atoms are relaxed on a coarse k-mesh, and r²SCAN's change of stress on a fine one corrects for that, except in magnetic, correlated or nearly gapless insulators. The moduli are Hill's means at 0 K. The DFT code relaxes the crystal and each strained cell's atoms, and gives the stresses. Our own scripts combine them and fit the constants."}, "notes": ["The DFT code strained the relaxed crystal in HSE06+D3. Its stresses are corrected for a coarse k-mesh by runs of r²SCAN+rVV10."], "caution": "Some of these results are doubtful; see the notes after them.", "values": {"bulk_modulus_in_HSE06+D3_in_GPa": 110, "shear_modulus_in_HSE06+D3_in_GPa": 44, "Young's_modulus_in_HSE06+D3_in_GPa": 116}, "structure": {"cell": {"a": 10.54, "b": 10.195, "c": 7.417, "beta": 130.75}, "sites": [["K", "4e", 0, 0.2021, 0.25], ["Lu", "4e", 0, 0.7727, 0.25], ["W", "8f", 0.1981, 0.5, 0.2351], ["O", "8f", 0.0223, 0.3905, 0.9686], ["O", "8f", 0.1247, 0.0838, 0.6871], ["O", "8f", 0.1924, 0.4244, 0.4462], ["O", "8f", 0.2216, 0.1583, 0.1227]], "relaxed_in": "HSE06+D3", "starting_structure": "a measured one from the Crystallography Open Database"}, "notes_on_the_results": {"notes": ["Elastic constants in GPa (atoms relaxed under strains of about 1%, x along a and y in the plane of a and b): C₁₁ = 142, C₁₂ = 63.2, C₁₃ = 83.6, C₂₂ = 192, C₂₃ = 95.2, C₃₃ = 199, C₄₄ = 67.2, C₅₅ = 69.6, C₆₆ = 23.8, C₁₅ = −8.5, C₂₅ = 13.7, C₃₅ = 15.3, C₄₆ = −21.8.", "A polycrystal, by Hill's mean: bulk modulus 110 GPa, shear modulus 43.6 GPa, Young's modulus 116 GPa, Poisson's ratio 0.33. The crystal is so anisotropic that the mean is only a rough guide, since Reuss's and Voigt's bounds put the shear modulus between 35.7 and 51.6 GPa.", "Held at HSE06+D3's lattice and not its own, and with its atoms relaxed, r²SCAN+rVV10 gives a bulk modulus of 118 GPa and a shear modulus of 49.1 GPa."]}, "run_times": {"this_calculation": ["r²SCAN+rVV10 relaxation in a fixed cell for the elastic constants, 9 runs (24 atoms, 60 k-points): from 15 s to 48 s (both of those: 6 steps) on 16 vCPUs, summing to 4.0 min.", "HSE06+D3 relaxation in a fixed cell for the elastic constants, 8 runs (24 atoms, 12 k-points): from 24 s to 78 s (both of those: 5 steps) on 16 vCPUs, summing to 5.7 min.", "r²SCAN+rVV10 single point for the elastic constants, 8 runs (24 atoms, 12 k-points): 7 to 8 s each on 4 vCPUs (AMD EPYC), summing to 58 s.", "r²SCAN+rVV10 single point for the elastic constants, 8 runs (24 atoms, 60 k-points): 6 to 15 s each on 16 vCPUs, summing to 73 s.", "Together these used 3.0 vCPU-hours."]}}